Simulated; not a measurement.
{"formula": "Y2(CN2)3", "space_group": "R-3c", "property": "infrared spectrum", "method": {"name": "r²SCAN, from the harmonic vibrations at Γ and the Born charges", "program": "dft", "known_error": "In our tests of r²SCAN on 200 measured infrared and Raman lines of 41 crystals, half of the frequencies were within 1.6% and nine in ten within 7%, soft ones worst, but no intensity was compared with a measurement."}, "notes": ["By symmetry, the optical modes are 5A1g + 11Eg, seen in Raman spectra alone; 5A2u + 10Eu, seen in infrared spectra alone; and 5A1u + 6A2g, seen in neither.", "Only a few kinds of bond are examined in naming a mode's motion, so it may also stretch others.", "The lines are at their harmonic, transverse frequencies. Stability away from Γ wasn't calculated. Intensities are areas, averaged over directions and for a mole of the formula as it's written. A relative one has the largest as 100, and is null where symmetry forbids the line. Brackets give the direction of the field that is absorbed. Only the main shares of the kinetic energy are given.", "The remaining notes are on the crystal's structure and ground state.", "The gap in r²SCAN is typically 20 to 30% too narrow, by our tests."], "values": {"infrared_active_lines": 15, "strongest_line_cm-1": 2079, "its_intensity_km_per_mol": 12747, "total_intensity_km_per_mol": 18842, "highest_polar_longitudinal_frequency_cm-1": 2253, "lines": [{"frequency_cm-1": 68, "symmetry": "Eu (⊥ c)", "relative_intensity": 0, "raman_active": false, "kinetic_energy": "Y 69%, N 30%"}, {"frequency_cm-1": 92, "symmetry": "A2g", "relative_intensity": null, "raman_active": false, "kinetic_energy": "N 48%, Y 30%, C 22%", "motion": "shifts CN₂ groups"}, {"frequency_cm-1": 107, "symmetry": "A2u (∥ c)", "relative_intensity": 0, "raman_active": false, "kinetic_energy": "N 73%, C 24%", "motion": "shifts CN₂ groups"}, {"frequency_cm-1": 113, "symmetry": "A1g", "relative_intensity": null, "raman_active": true, "kinetic_energy": "Y 77%, N 16%"}, {"frequency_cm-1": 122, "symmetry": "Eg", "relative_intensity": null, "raman_active": true, "kinetic_energy": "N 71%, C 27%", "motion": "shifts CN₂ groups"}, {"frequency_cm-1": 138, "symmetry": "A2g", "relative_intensity": null, "raman_active": false, "kinetic_energy": "Y 61%, N 33%"}, {"frequency_cm-1": 153, "symmetry": "A1u", "relative_intensity": null, "raman_active": false, "kinetic_energy": "N 90%", "motion": "turns CN₂ groups"}, {"frequency_cm-1": 164, "symmetry": "Eg", "relative_intensity": null, "raman_active": true, "kinetic_energy": "N 90%", "motion": "turns CN₂ groups"}, {"frequency_cm-1": 170, "symmetry": "A1g", "relative_intensity": null, "raman_active": true, "kinetic_energy": "N 85%", "motion": "turns CN₂ groups"}, {"frequency_cm-1": 177, "symmetry": "Eg", "relative_intensity": null, "raman_active": true, "kinetic_energy": "Y 89%"}, {"frequency_cm-1": 182, "symmetry": "Eu (⊥ c)", "relative_intensity": 0, "raman_active": false, "kinetic_energy": "N 65%, C 25%", "motion": "shifts CN₂ groups"}, {"frequency_cm-1": 215, "symmetry": "Eu (⊥ c)", "relative_intensity": 0, "raman_active": false, "kinetic_energy": "N 73%, Y 17%"}, {"frequency_cm-1": 231, "symmetry": "Eg", "relative_intensity": null, "raman_active": true, "kinetic_energy": "Y 98%"}, {"frequency_cm-1": 252, "symmetry": "A1u", "relative_intensity": null, "raman_active": false, "kinetic_energy": "Y 97%"}, {"frequency_cm-1": 256, "symmetry": "Eu (⊥ c)", "relative_intensity": 3, "raman_active": false, "kinetic_energy": "N 67%, C 22%", "motion": "shifts CN₂ groups"}, {"frequency_cm-1": 282, "symmetry": "A2u (∥ c)", "relative_intensity": 15, "raman_active": false, "kinetic_energy": "N 48%, Y 37%", "motion": "shifts CN₂ groups"}, {"frequency_cm-1": 304, "symmetry": "Eg", "relative_intensity": null, "raman_active": true, "kinetic_energy": "N 72%, C 28%", "motion": "shifts CN₂ groups"}, {"frequency_cm-1": 310, "symmetry": "Eu (⊥ c)", "relative_intensity": 5, "raman_active": false, "kinetic_energy": "N 62%, C 22%, Y 16%", "motion": "stretches Y–N"}, {"frequency_cm-1": 323, "symmetry": "A1g", "relative_intensity": null, "raman_active": true, "kinetic_energy": "N 62%, C 25%", "motion": "shifts CN₂ groups"}, {"frequency_cm-1": 326, "symmetry": "Eg", "relative_intensity": null, "raman_active": true, "kinetic_energy": "N 78%, C 16%", "motion": "shifts CN₂ groups"}, {"frequency_cm-1": 339, "symmetry": "Eu (⊥ c)", "relative_intensity": 3, "raman_active": false, "kinetic_energy": "N 77%, Y 16%", "motion": "turns CN₂ groups"}, {"frequency_cm-1": 343, "symmetry": "A2g", "relative_intensity": null, "raman_active": false, "kinetic_energy": "N 83%", "motion": "turns CN₂ groups"}, {"frequency_cm-1": 345, "symmetry": "Eg", "relative_intensity": null, "raman_active": true, "kinetic_energy": "N 80%, C 16%", "motion": "stretches Y–N"}, {"frequency_cm-1": 374, "symmetry": "A2g", "relative_intensity": null, "raman_active": false, "kinetic_energy": "N 69%, C 29%", "motion": "shifts CN₂ groups"}, {"frequency_cm-1": 404, "symmetry": "A1u", "relative_intensity": null, "raman_active": false, "kinetic_energy": "N 63%, C 36%", "motion": "shifts CN₂ groups"}, {"frequency_cm-1": 445, "symmetry": "A2u (∥ c)", "relative_intensity": 0, "raman_active": false, "kinetic_energy": "N 85%, C 15%", "motion": "turns CN₂ groups"}, {"frequency_cm-1": 641, "symmetry": "Eg", "relative_intensity": null, "raman_active": true, "kinetic_energy": "C 66%, N 34%", "motion": "bends CN₂ groups"}, {"frequency_cm-1": 642, "symmetry": "A2g", "relative_intensity": null, "raman_active": false, "kinetic_energy": "C 65%, N 35%", "motion": "bends CN₂ groups"}, {"frequency_cm-1": 642, "symmetry": "Eu (⊥ c)", "relative_intensity": 2, "raman_active": false, "kinetic_energy": "C 66%, N 34%", "motion": "bends CN₂ groups"}, {"frequency_cm-1": 648, "symmetry": "A2u (∥ c)", "relative_intensity": 0, "raman_active": false, "kinetic_energy": "C 60%, N 40%", "motion": "bends CN₂ groups"}, {"frequency_cm-1": 676, "symmetry": "Eu (⊥ c)", "relative_intensity": 2, "raman_active": false, "kinetic_energy": "C 63%, N 37%", "motion": "bends CN₂ groups"}, {"frequency_cm-1": 676, "symmetry": "Eg", "relative_intensity": null, "raman_active": true, "kinetic_energy": "C 62%, N 38%", "motion": "bends CN₂ groups"}, {"frequency_cm-1": 690, "symmetry": "A1g", "relative_intensity": null, "raman_active": true, "kinetic_energy": "C 62%, N 38%", "motion": "bends CN₂ groups"}, {"frequency_cm-1": 700, "symmetry": "A1u", "relative_intensity": null, "raman_active": false, "kinetic_energy": "C 55%, N 45%", "motion": "bends CN₂ groups"}, {"frequency_cm-1": 1351, "symmetry": "Eu (⊥ c)", "relative_intensity": 0, "raman_active": false, "kinetic_energy": "N 100%", "motion": "stretches C–N symmetrically"}, {"frequency_cm-1": 1358, "symmetry": "A1u", "relative_intensity": null, "raman_active": false, "kinetic_energy": "N 100%", "motion": "stretches C–N symmetrically"}, {"frequency_cm-1": 1360, "symmetry": "Eg", "relative_intensity": null, "raman_active": true, "kinetic_energy": "N 100%", "motion": "stretches C–N symmetrically"}, {"frequency_cm-1": 1366, "symmetry": "A1g", "relative_intensity": null, "raman_active": true, "kinetic_energy": "N 100%", "motion": "stretches C–N symmetrically"}, {"frequency_cm-1": 2063, "symmetry": "Eu (⊥ c)", "relative_intensity": 16, "raman_active": false, "kinetic_energy": "C 72%, N 28%", "motion": "stretches C–N antisymmetrically"}, {"frequency_cm-1": 2063, "symmetry": "Eg", "relative_intensity": null, "raman_active": true, "kinetic_energy": "C 71%, N 28%", "motion": "stretches C–N antisymmetrically"}, {"frequency_cm-1": 2079, "symmetry": "A2u (∥ c)", "relative_intensity": 100, "raman_active": false, "kinetic_energy": "C 73%, N 27%", "motion": "stretches C–N antisymmetrically"}, {"frequency_cm-1": 2257, "symmetry": "A2g", "relative_intensity": null, "raman_active": false, "kinetic_energy": "C 69%, N 31%", "motion": "stretches C–N antisymmetrically"}]}, "structure": {"cell": {"a": 6.451, "c": 29.738}, "sites": [["Y", "12c", 0, 0, 0.1635], ["C", "18e", 0.2926, 0, 0.25], ["N", "36f", 0.0065, 0.4143, 0.9553]], "relaxed_in": "r²SCAN", "starting_structure": "a calculated one from the Materials Project"}, "ground_state": {"method": "r²SCAN", "program": "dft", "energy_above_hull_meV_per_atom": 7, "magnetic_order": "none"}, "notes_on_the_results": {"notes": ["The Born charges, as means over directions and each element's atoms, are 4.14 for Y, 1.88 for C and −2.32 for N. A line's dipole needn't follow from the mean Born charges, since their principal values run from 0.03 to 5.50 for C and from −4.62 to −0.63 for N.", "The remaining notes are on the crystal's structure and ground state.", "The crystal lies 7 meV per atom above another structure of this formula, one built by analogy with a form of Tm₂C₃N₆, in space group C2/m."]}, "run_times": {"this_property": ["r²SCAN DFPT Γ-point phonons, permittivity and Born charges with their ground state (22 atoms, 36 k-points, further k-points of its own for the field's response): 47 s on 16 vCPUs (Intel Xeon)."]}}